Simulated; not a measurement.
{"series": "Gases splitting across Si–H in silicon-rich hydrogenated amorphous silicon nitride (SiN:H) with 13% H", "what_changes": "the gas", "about": "These values are gathered from the members' own records, and the series may have further members that aren't given here. A pair of members is compared in the methods that have both. The methods disagree on it if two put it in opposite orders, each by more than any stated margin, and it's otherwise too close to tell if one is within that margin. Signs are counted likewise. A percentage is null where the mean size is within the margin. Agreement between methods doesn't show that they're right.", "quantities": [{"quantity": "the lowest top over the free gas, in eV", "methods_and_checks": ["Plane-wave PAW DFT in VASP 6.6.1, at Γ, in periodic amorphous cells with no surface, which a learned potential quenched or annealed and DFT relaxed. The learned potential PET-MAD searched the bonds, and r²SCAN+rVV10 repeated a few. The other methods are single points at its structures. A molecule H–Y splits across a bond M–X, to give M–Y and X–H. It reacts, with no second one to help it, and energies have no zero-point term. A top is a path's highest saddle, and its barrier counts from the lowest minimum found before it, inside the film. A lowest value is among the few bonds that DFT repeated, and a typical one is a mean over about three near the potential's median. Energies over the free gas include the strain of making room in a cell of fixed volume, which a surface would spare, and which can outweigh the bonds' own energies in a dense film or for a large molecule. At a metal, Y usually ends among several cations, of which M is only one and needn't be the nearest, so a film's different bonds can give much the same products. In a silicate X may have no second Si, so that the reaction there cuts no bridge between two Si. These reactions missed our thin check against measurements: the lowest energies of reaction were about 1.1 eV (530%) too low, the measured ones lay between our lowest and typical ones, and one of three orders was wrong. In small molecules all four functionals put such tops about 0.2 eV (15%) under CCSD(T)'s, so their agreement doesn't bound the error. A typical value is also unsure by about 0.2 eV (11 to 27%), from the choice of bonds. In films with a metal, a harder search moved values by up to 0.4 eV (about half their size), and a large molecule's typical ones by far more."], "members": [{"member": "H₂", "r²SCAN+rVV10": 1.8, "r²SCAN": 1.91, "rev-vdW-DF2": 1.83, "PBE0-D3(BJ)": 1.77}, {"member": "NH₃", "r²SCAN+rVV10": 0.71, "r²SCAN": 1.0, "rev-vdW-DF2": 0.76, "PBE0-D3(BJ)": 0.68}, {"member": "H₂O", "r²SCAN+rVV10": 0.64, "r²SCAN": 0.87, "rev-vdW-DF2": 0.7, "PBE0-D3(BJ)": 0.73}, {"member": "HF", "r²SCAN+rVV10": 0.48, "r²SCAN": 0.64, "rev-vdW-DF2": 0.54, "PBE0-D3(BJ)": 0.66}, {"member": "HCl", "note": "By the potential, the molecule splits at another bond first at 6 of 24 random bonds, so it may have easier ways to react.", "r²SCAN+rVV10": 0.17, "r²SCAN": 0.49, "rev-vdW-DF2": 0.07, "PBE0-D3(BJ)": 0.18}, {"member": "HBr", "note": "Of the 5 bonds studied, the molecule splits at another bond first at 1 and gives its H to M first at 1.", "r²SCAN+rVV10": -0.03, "r²SCAN": 0.35, "rev-vdW-DF2": -0.12, "PBE0-D3(BJ)": -0.09}], "agreement": {"margin": 0.1, "all methods": {"on_each_member's_sign": {"agree": 4, "disagree": 1, "too_close_to_tell": 1}, "on_each_pair's_order": {"agree": 12, "disagree": 0, "too_close_to_tell": 3}}, "r²SCAN against r²SCAN+rVV10": {"on_each_member's_sign": {"agree": 5, "disagree": 0, "too_close_to_tell": 1}, "on_each_pair's_order": {"agree": 14, "disagree": 0, "too_close_to_tell": 1}, "mean_difference": 0.248, "mean_absolute_difference_as_percent_of_the_mean_size": 38.9, "mean_absolute_difference_in_changes_between_members_as_percent_of_their_mean_size": 17.3}, "rev-vdW-DF2 against r²SCAN+rVV10": {"on_each_member's_sign": {"agree": 4, "disagree": 0, "too_close_to_tell": 2}, "on_each_pair's_order": {"agree": 14, "disagree": 0, "too_close_to_tell": 1}, "mean_difference": 0.00167, "mean_absolute_difference_as_percent_of_the_mean_size": 10.2, "mean_absolute_difference_in_changes_between_members_as_percent_of_their_mean_size": 11.6}, "PBE0-D3(BJ) against r²SCAN+rVV10": {"on_each_member's_sign": {"agree": 5, "disagree": 0, "too_close_to_tell": 1}, "on_each_pair's_order": {"agree": 12, "disagree": 0, "too_close_to_tell": 3}, "mean_difference": 0.0267, "mean_absolute_difference_as_percent_of_the_mean_size": 10.4, "mean_absolute_difference_in_changes_between_members_as_percent_of_their_mean_size": 14.6}}}, {"quantity": "the barrier at the bond with the lowest top, in eV", "methods_and_checks": ["Plane-wave PAW DFT in VASP 6.6.1, at Γ, in periodic amorphous cells with no surface, which a learned potential quenched or annealed and DFT relaxed. The learned potential PET-MAD searched the bonds, and r²SCAN+rVV10 repeated a few. The other methods are single points at its structures. A molecule H–Y splits across a bond M–X, to give M–Y and X–H. It reacts, with no second one to help it, and energies have no zero-point term. A top is a path's highest saddle, and its barrier counts from the lowest minimum found before it, inside the film. A lowest value is among the few bonds that DFT repeated, and a typical one is a mean over about three near the potential's median. Energies over the free gas include the strain of making room in a cell of fixed volume, which a surface would spare, and which can outweigh the bonds' own energies in a dense film or for a large molecule. At a metal, Y usually ends among several cations, of which M is only one and needn't be the nearest, so a film's different bonds can give much the same products. In a silicate X may have no second Si, so that the reaction there cuts no bridge between two Si. These reactions missed our thin check against measurements: the lowest energies of reaction were about 1.1 eV (530%) too low, the measured ones lay between our lowest and typical ones, and one of three orders was wrong. In small molecules all four functionals put such tops about 0.2 eV (15%) under CCSD(T)'s, so their agreement doesn't bound the error. A typical value is also unsure by about 0.2 eV (11 to 27%), from the choice of bonds. In films with a metal, a harder search moved values by up to 0.4 eV (about half their size), and a large molecule's typical ones by far more."], "members": [{"member": "H₂", "r²SCAN+rVV10": 1.9, "r²SCAN": 1.91, "rev-vdW-DF2": 1.95, "PBE0-D3(BJ)": 1.92}, {"member": "NH₃", "r²SCAN+rVV10": 1.19, "r²SCAN": 1.21, "rev-vdW-DF2": 1.2, "PBE0-D3(BJ)": 1.19}, {"member": "H₂O", "r²SCAN+rVV10": 1.24, "r²SCAN": 1.28, "rev-vdW-DF2": 1.27, "PBE0-D3(BJ)": 1.32}, {"member": "HF", "r²SCAN+rVV10": 1.2, "r²SCAN": 1.22, "rev-vdW-DF2": 1.21, "PBE0-D3(BJ)": 1.31}, {"member": "HCl", "note": "By the potential, the molecule splits at another bond first at 6 of 24 random bonds, so it may have easier ways to react.", "r²SCAN+rVV10": 0.55, "r²SCAN": 0.57, "rev-vdW-DF2": 0.41, "PBE0-D3(BJ)": 0.59}, {"member": "HBr", "note": "Of the 5 bonds studied, the molecule splits at another bond first at 1 and gives its H to M first at 1.", "r²SCAN+rVV10": 0.39, "r²SCAN": 0.42, "rev-vdW-DF2": 0.28, "PBE0-D3(BJ)": 0.43}], "agreement": {"margin": 0.1, "all methods": {"on_each_member's_sign": {"agree": 6, "disagree": 0}, "on_each_pair's_order": {"agree": 12, "disagree": 0, "too_close_to_tell": 3}}, "r²SCAN against r²SCAN+rVV10": {"on_each_member's_sign": {"agree": 6, "disagree": 0}, "on_each_pair's_order": {"agree": 12, "disagree": 0, "too_close_to_tell": 3}, "mean_difference": 0.0233, "mean_absolute_difference_as_percent_of_the_mean_size": 2.2, "mean_absolute_difference_in_changes_between_members_as_percent_of_their_mean_size": 1.9}, "rev-vdW-DF2 against r²SCAN+rVV10": {"on_each_member's_sign": {"agree": 6, "disagree": 0}, "on_each_pair's_order": {"agree": 12, "disagree": 0, "too_close_to_tell": 3}, "mean_difference": -0.025, "mean_absolute_difference_as_percent_of_the_mean_size": 5.4, "mean_absolute_difference_in_changes_between_members_as_percent_of_their_mean_size": 14.2}, "PBE0-D3(BJ) against r²SCAN+rVV10": {"on_each_member's_sign": {"agree": 6, "disagree": 0}, "on_each_pair's_order": {"agree": 12, "disagree": 0, "too_close_to_tell": 3}, "mean_difference": 0.0483, "mean_absolute_difference_as_percent_of_the_mean_size": 4.5, "mean_absolute_difference_in_changes_between_members_as_percent_of_their_mean_size": 7.6}}}, {"quantity": "the lowest energy of reaction, in eV", "methods_and_checks": ["Plane-wave PAW DFT in VASP 6.6.1, at Γ, in periodic amorphous cells with no surface, which a learned potential quenched or annealed and DFT relaxed. The learned potential PET-MAD searched the bonds, and r²SCAN+rVV10 repeated a few. The other methods are single points at its structures. A molecule H–Y splits across a bond M–X, to give M–Y and X–H. It reacts, with no second one to help it, and energies have no zero-point term. A top is a path's highest saddle, and its barrier counts from the lowest minimum found before it, inside the film. A lowest value is among the few bonds that DFT repeated, and a typical one is a mean over about three near the potential's median. Energies over the free gas include the strain of making room in a cell of fixed volume, which a surface would spare, and which can outweigh the bonds' own energies in a dense film or for a large molecule. At a metal, Y usually ends among several cations, of which M is only one and needn't be the nearest, so a film's different bonds can give much the same products. In a silicate X may have no second Si, so that the reaction there cuts no bridge between two Si. These reactions missed our thin check against measurements: the lowest energies of reaction were about 1.1 eV (530%) too low, the measured ones lay between our lowest and typical ones, and one of three orders was wrong. In small molecules all four functionals put such tops about 0.2 eV (15%) under CCSD(T)'s, so their agreement doesn't bound the error. A typical value is also unsure by about 0.2 eV (11 to 27%), from the choice of bonds. In films with a metal, a harder search moved values by up to 0.4 eV (about half their size), and a large molecule's typical ones by far more."], "members": [{"member": "H₂", "note": "This is an exchange, so its energy is only that of the film's ending in another form.", "r²SCAN+rVV10": 0.0, "r²SCAN": 0.0, "rev-vdW-DF2": 0.0, "PBE0-D3(BJ)": 0.0}, {"member": "NH₃", "r²SCAN+rVV10": -0.86, "r²SCAN": -0.69, "rev-vdW-DF2": -0.81, "PBE0-D3(BJ)": -0.79}, {"member": "H₂O", "r²SCAN+rVV10": -1.37, "r²SCAN": -1.26, "rev-vdW-DF2": -1.27, "PBE0-D3(BJ)": -1.21}, {"member": "HF", "r²SCAN+rVV10": -1.63, "r²SCAN": -1.57, "rev-vdW-DF2": -1.49, "PBE0-D3(BJ)": -1.38}, {"member": "HCl", "r²SCAN+rVV10": -1.29, "r²SCAN": -1.09, "rev-vdW-DF2": -1.27, "PBE0-D3(BJ)": -1.24}, {"member": "HBr", "r²SCAN+rVV10": -1.38, "r²SCAN": -1.12, "rev-vdW-DF2": -1.39, "PBE0-D3(BJ)": -1.4}], "agreement": {"margin": 0.1, "all methods": {"on_each_member's_sign": {"agree": 5, "disagree": 0, "too_close_to_tell": 1}, "on_each_pair's_order": {"agree": 11, "disagree": 1, "too_close_to_tell": 3}}, "r²SCAN against r²SCAN+rVV10": {"on_each_member's_sign": {"agree": 5, "disagree": 0, "too_close_to_tell": 1}, "on_each_pair's_order": {"agree": 12, "disagree": 0, "too_close_to_tell": 3}, "mean_difference": 0.133, "mean_absolute_difference_as_percent_of_the_mean_size": 12.3, "mean_absolute_difference_in_changes_between_members_as_percent_of_their_mean_size": 18.2}, "rev-vdW-DF2 against r²SCAN+rVV10": {"on_each_member's_sign": {"agree": 5, "disagree": 0, "too_close_to_tell": 1}, "on_each_pair's_order": {"agree": 11, "disagree": 0, "too_close_to_tell": 4}, "mean_difference": 0.05, "mean_absolute_difference_as_percent_of_the_mean_size": 4.9, "mean_absolute_difference_in_changes_between_members_as_percent_of_their_mean_size": 11.0}, "PBE0-D3(BJ) against r²SCAN+rVV10": {"on_each_member's_sign": {"agree": 5, "disagree": 0, "too_close_to_tell": 1}, "on_each_pair's_order": {"agree": 11, "disagree": 0, "too_close_to_tell": 4}, "mean_difference": 0.085, "mean_absolute_difference_as_percent_of_the_mean_size": 8.4, "mean_absolute_difference_in_changes_between_members_as_percent_of_their_mean_size": 18.9}}}, {"quantity": "a typical top over the free gas, in eV", "methods_and_checks": ["Plane-wave PAW DFT in VASP 6.6.1, at Γ, in periodic amorphous cells with no surface, which a learned potential quenched or annealed and DFT relaxed. The learned potential PET-MAD searched the bonds, and r²SCAN+rVV10 repeated a few. The other methods are single points at its structures. A molecule H–Y splits across a bond M–X, to give M–Y and X–H. It reacts, with no second one to help it, and energies have no zero-point term. A top is a path's highest saddle, and its barrier counts from the lowest minimum found before it, inside the film. A lowest value is among the few bonds that DFT repeated, and a typical one is a mean over about three near the potential's median. Energies over the free gas include the strain of making room in a cell of fixed volume, which a surface would spare, and which can outweigh the bonds' own energies in a dense film or for a large molecule. At a metal, Y usually ends among several cations, of which M is only one and needn't be the nearest, so a film's different bonds can give much the same products. In a silicate X may have no second Si, so that the reaction there cuts no bridge between two Si. These reactions missed our thin check against measurements: the lowest energies of reaction were about 1.1 eV (530%) too low, the measured ones lay between our lowest and typical ones, and one of three orders was wrong. In small molecules all four functionals put such tops about 0.2 eV (15%) under CCSD(T)'s, so their agreement doesn't bound the error. A typical value is also unsure by about 0.2 eV (11 to 27%), from the choice of bonds. In films with a metal, a harder search moved values by up to 0.4 eV (about half their size), and a large molecule's typical ones by far more."], "members": [{"member": "H₂", "note": "It's over 3 bonds.", "r²SCAN+rVV10": 2.53, "r²SCAN": 2.65, "rev-vdW-DF2": 2.55, "PBE0-D3(BJ)": 2.47}, {"member": "NH₃", "note": "It's over 3 bonds. A doubt at one of them: The path's stretches weren't all joined by saddles' own descents, so it may have a further hump.", "r²SCAN+rVV10": 1.41, "r²SCAN": 1.72, "rev-vdW-DF2": 1.44, "PBE0-D3(BJ)": 1.29}, {"member": "H₂O", "note": "It's over 3 bonds.", "r²SCAN+rVV10": 1.36, "r²SCAN": 1.58, "rev-vdW-DF2": 1.4, "PBE0-D3(BJ)": 1.41}, {"member": "HF", "note": "It's over 3 bonds.", "r²SCAN+rVV10": 1.16, "r²SCAN": 1.34, "rev-vdW-DF2": 1.19, "PBE0-D3(BJ)": 1.34}, {"member": "HCl", "note": "It's over 3 bonds. The potential found a path of this reaction's own at only 13 of 24 random bonds. A doubt at one of them: The path's stretches weren't all joined by saddles' own descents, so it may have a further hump.", "r²SCAN+rVV10": 1.37, "r²SCAN": 1.71, "rev-vdW-DF2": 1.33, "PBE0-D3(BJ)": 1.36}, {"member": "HBr", "note": "Of the 3 typical bonds studied, the molecule splits at another bond first at 1 and gives its H to M first at 1."}], "agreement": {"margin": 0.1, "all methods": {"on_each_member's_sign": {"agree": 5, "disagree": 0}, "on_each_pair's_order": {"agree": 4, "disagree": 1, "too_close_to_tell": 5}}, "r²SCAN against r²SCAN+rVV10": {"on_each_member's_sign": {"agree": 5, "disagree": 0}, "on_each_pair's_order": {"agree": 7, "disagree": 0, "too_close_to_tell": 3}, "mean_difference": 0.234, "mean_absolute_difference_as_percent_of_the_mean_size": 14.9, "mean_absolute_difference_in_changes_between_members_as_percent_of_their_mean_size": 20.4}, "rev-vdW-DF2 against r²SCAN+rVV10": {"on_each_member's_sign": {"agree": 5, "disagree": 0}, "on_each_pair's_order": {"agree": 7, "disagree": 0, "too_close_to_tell": 3}, "mean_difference": 0.016, "mean_absolute_difference_as_percent_of_the_mean_size": 2.0, "mean_absolute_difference_in_changes_between_members_as_percent_of_their_mean_size": 6.1}, "PBE0-D3(BJ) against r²SCAN+rVV10": {"on_each_member's_sign": {"agree": 5, "disagree": 0}, "on_each_pair's_order": {"agree": 4, "disagree": 0, "too_close_to_tell": 6}, "mean_difference": 0.008, "mean_absolute_difference_as_percent_of_the_mean_size": 5.4, "mean_absolute_difference_in_changes_between_members_as_percent_of_their_mean_size": 25.4}}}, {"quantity": "a typical barrier, in eV", "methods_and_checks": ["Plane-wave PAW DFT in VASP 6.6.1, at Γ, in periodic amorphous cells with no surface, which a learned potential quenched or annealed and DFT relaxed. The learned potential PET-MAD searched the bonds, and r²SCAN+rVV10 repeated a few. The other methods are single points at its structures. A molecule H–Y splits across a bond M–X, to give M–Y and X–H. It reacts, with no second one to help it, and energies have no zero-point term. A top is a path's highest saddle, and its barrier counts from the lowest minimum found before it, inside the film. A lowest value is among the few bonds that DFT repeated, and a typical one is a mean over about three near the potential's median. Energies over the free gas include the strain of making room in a cell of fixed volume, which a surface would spare, and which can outweigh the bonds' own energies in a dense film or for a large molecule. At a metal, Y usually ends among several cations, of which M is only one and needn't be the nearest, so a film's different bonds can give much the same products. In a silicate X may have no second Si, so that the reaction there cuts no bridge between two Si. These reactions missed our thin check against measurements: the lowest energies of reaction were about 1.1 eV (530%) too low, the measured ones lay between our lowest and typical ones, and one of three orders was wrong. In small molecules all four functionals put such tops about 0.2 eV (15%) under CCSD(T)'s, so their agreement doesn't bound the error. A typical value is also unsure by about 0.2 eV (11 to 27%), from the choice of bonds. In films with a metal, a harder search moved values by up to 0.4 eV (about half their size), and a large molecule's typical ones by far more."], "members": [{"member": "H₂", "note": "It's over 3 bonds.", "r²SCAN+rVV10": 2.41, "r²SCAN": 2.41, "rev-vdW-DF2": 2.39, "PBE0-D3(BJ)": 2.44}, {"member": "NH₃", "note": "It's over 3 bonds. A doubt at one of them: The path's stretches weren't all joined by saddles' own descents, so it may have a further hump.", "r²SCAN+rVV10": 1.43, "r²SCAN": 1.43, "rev-vdW-DF2": 1.4, "PBE0-D3(BJ)": 1.41}, {"member": "H₂O", "note": "It's over 3 bonds.", "r²SCAN+rVV10": 1.87, "r²SCAN": 1.86, "rev-vdW-DF2": 1.83, "PBE0-D3(BJ)": 1.88}, {"member": "HF", "note": "It's over 3 bonds.", "r²SCAN+rVV10": 1.67, "r²SCAN": 1.68, "rev-vdW-DF2": 1.62, "PBE0-D3(BJ)": 1.76}, {"member": "HCl", "note": "It's over 3 bonds. The potential found a path of this reaction's own at only 13 of 24 random bonds. A doubt at one of them: The path's stretches weren't all joined by saddles' own descents, so it may have a further hump.", "r²SCAN+rVV10": 1.48, "r²SCAN": 1.5, "rev-vdW-DF2": 1.41, "PBE0-D3(BJ)": 1.56}, {"member": "HBr", "note": "Of the 3 typical bonds studied, the molecule splits at another bond first at 1 and gives its H to M first at 1."}], "agreement": {"margin": 0.1, "all methods": {"on_each_member's_sign": {"agree": 5, "disagree": 0}, "on_each_pair's_order": {"agree": 9, "disagree": 0, "too_close_to_tell": 1}}, "r²SCAN against r²SCAN+rVV10": {"on_each_member's_sign": {"agree": 5, "disagree": 0}, "on_each_pair's_order": {"agree": 9, "disagree": 0, "too_close_to_tell": 1}, "mean_difference": 0.004, "mean_absolute_difference_as_percent_of_the_mean_size": 0.5, "mean_absolute_difference_in_changes_between_members_as_percent_of_their_mean_size": 3.0}, "rev-vdW-DF2 against r²SCAN+rVV10": {"on_each_member's_sign": {"agree": 5, "disagree": 0}, "on_each_pair's_order": {"agree": 9, "disagree": 0, "too_close_to_tell": 1}, "mean_difference": -0.042, "mean_absolute_difference_as_percent_of_the_mean_size": 2.4, "mean_absolute_difference_in_changes_between_members_as_percent_of_their_mean_size": 5.1}, "PBE0-D3(BJ) against r²SCAN+rVV10": {"on_each_member's_sign": {"agree": 5, "disagree": 0}, "on_each_pair's_order": {"agree": 9, "disagree": 0, "too_close_to_tell": 1}, "mean_difference": 0.038, "mean_absolute_difference_as_percent_of_the_mean_size": 2.6, "mean_absolute_difference_in_changes_between_members_as_percent_of_their_mean_size": 12.3}}}, {"quantity": "a typical energy of reaction, in eV", "methods_and_checks": ["Plane-wave PAW DFT in VASP 6.6.1, at Γ, in periodic amorphous cells with no surface, which a learned potential quenched or annealed and DFT relaxed. The learned potential PET-MAD searched the bonds, and r²SCAN+rVV10 repeated a few. The other methods are single points at its structures. A molecule H–Y splits across a bond M–X, to give M–Y and X–H. It reacts, with no second one to help it, and energies have no zero-point term. A top is a path's highest saddle, and its barrier counts from the lowest minimum found before it, inside the film. A lowest value is among the few bonds that DFT repeated, and a typical one is a mean over about three near the potential's median. Energies over the free gas include the strain of making room in a cell of fixed volume, which a surface would spare, and which can outweigh the bonds' own energies in a dense film or for a large molecule. At a metal, Y usually ends among several cations, of which M is only one and needn't be the nearest, so a film's different bonds can give much the same products. In a silicate X may have no second Si, so that the reaction there cuts no bridge between two Si. These reactions missed our thin check against measurements: the lowest energies of reaction were about 1.1 eV (530%) too low, the measured ones lay between our lowest and typical ones, and one of three orders was wrong. In small molecules all four functionals put such tops about 0.2 eV (15%) under CCSD(T)'s, so their agreement doesn't bound the error. A typical value is also unsure by about 0.2 eV (11 to 27%), from the choice of bonds. In films with a metal, a harder search moved values by up to 0.4 eV (about half their size), and a large molecule's typical ones by far more."], "members": [{"member": "H₂", "note": "It's over 3 bonds. This is an exchange, so its energy is only that of the film's ending in another form.", "r²SCAN+rVV10": 0.0, "r²SCAN": 0.0, "rev-vdW-DF2": 0.0, "PBE0-D3(BJ)": 0.0}, {"member": "NH₃", "note": "It's over 3 bonds.", "r²SCAN+rVV10": -0.41, "r²SCAN": -0.23, "rev-vdW-DF2": -0.33, "PBE0-D3(BJ)": -0.39}, {"member": "H₂O", "note": "It's over 3 bonds.", "r²SCAN+rVV10": -1.09, "r²SCAN": -0.98, "rev-vdW-DF2": -0.97, "PBE0-D3(BJ)": -0.96}, {"member": "HF", "note": "It's over 3 bonds.", "r²SCAN+rVV10": -1.43, "r²SCAN": -1.37, "rev-vdW-DF2": -1.27, "PBE0-D3(BJ)": -1.21}, {"member": "HCl", "note": "It's over 3 bonds. The potential found a path of this reaction's own at only 13 of 24 random bonds.", "r²SCAN+rVV10": -0.48, "r²SCAN": -0.27, "rev-vdW-DF2": -0.46, "PBE0-D3(BJ)": -0.48}, {"member": "HBr", "note": "It's over 3 bonds.", "r²SCAN+rVV10": -0.46, "r²SCAN": -0.18, "rev-vdW-DF2": -0.43, "PBE0-D3(BJ)": -0.61}], "agreement": {"margin": 0.1, "all methods": {"on_each_member's_sign": {"agree": 5, "disagree": 0, "too_close_to_tell": 1}, "on_each_pair's_order": {"agree": 12, "disagree": 0, "too_close_to_tell": 3}}, "r²SCAN against r²SCAN+rVV10": {"on_each_member's_sign": {"agree": 5, "disagree": 0, "too_close_to_tell": 1}, "on_each_pair's_order": {"agree": 12, "disagree": 0, "too_close_to_tell": 3}, "mean_difference": 0.14, "mean_absolute_difference_as_percent_of_the_mean_size": 21.7, "mean_absolute_difference_in_changes_between_members_as_percent_of_their_mean_size": 20.8}, "rev-vdW-DF2 against r²SCAN+rVV10": {"on_each_member's_sign": {"agree": 5, "disagree": 0, "too_close_to_tell": 1}, "on_each_pair's_order": {"agree": 12, "disagree": 0, "too_close_to_tell": 3}, "mean_difference": 0.0683, "mean_absolute_difference_as_percent_of_the_mean_size": 10.6, "mean_absolute_difference_in_changes_between_members_as_percent_of_their_mean_size": 12.5}, "PBE0-D3(BJ) against r²SCAN+rVV10": {"on_each_member's_sign": {"agree": 5, "disagree": 0, "too_close_to_tell": 1}, "on_each_pair's_order": {"agree": 12, "disagree": 0, "too_close_to_tell": 3}, "mean_difference": 0.0367, "mean_absolute_difference_as_percent_of_the_mean_size": 13.4, "mean_absolute_difference_in_changes_between_members_as_percent_of_their_mean_size": 24.5}}}]}